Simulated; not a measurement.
{"formula": "NiSb2F12", "space_group": "P-1", "property": "magnetic ground state among collinear orders", "method": {"name": "r²SCAN+U+rVV10 (U = 2.4 eV on Ni)", "program": "dft", "known_error": "On oxides and halides with a U in our tests, it told rightly whether a magnet has a net moment or is an antiferromagnet in 158 of 184, missed measured ordered moments by 0.3 μB on average, and gave an order to 10 of 11 that really have none. Its competing phases and elements may have used one too. Put on one zero, their energies agreed within 0.13 meV per atom in nine of ten, but about one magnetic run in fifty ended in another state."}, "notes": ["The moments are spins alone, and a site's is that within a sphere whose radius is about 0.4 of its atom's shortest bond.", "The values with spin–orbit coupling rest on a further run, with no atom moved and the spins started along c. All the others leave it out.", "In our tests on five chlorides and bromides, the gap in r²SCAN with a U was up to 1.5 eV too narrow. We have tested no fluoride, whose gap may be several eV too narrow."], "caution": "Some of these results are doubtful; see the notes after them.", "structure": {"cell": {"a": 4.903, "b": 5.337, "c": 8.485, "alpha": 74.49, "beta": 89.78, "gamma": 62.97}, "sites": [["Ni", "1a", 0, 0, 0], ["Sb", "2i", 0.2624, 0.511, 0.7343], ["F", "2i", -0.0019, 0.7331, 0.8727], ["F", "2i", 0.0371, 0.2588, 0.4479], ["F", "2i", 0.0665, 0.2615, 0.8018], ["F", "2i", 0.4585, 0.7454, 0.0594], ["F", "2i", 0.4545, 0.7465, 0.7143], ["F", "2i", 0.4595, 0.7462, 0.3692]], "relaxed_in": "r²SCAN+U+rVV10 (U = 2.4 eV on Ni)", "starting_structure": "a guess, made by putting other elements into another crystal's structure, and relaxing or resizing it with learned potentials"}, "values": {"magnetic_order": "antiferromagnetic", "kind_of_order_is_decided_in_this_method": true, "net_moment_μB_per_formula_unit": 0.0, "site_moments_μB": {"Ni": [1.77, -1.77]}, "with_spin_orbit": {"sizes_of_spin_moments_μB": {"Ni": 1.77}}, "without_it_on_the_same_k_points": {"sizes_of_spin_moments_μB": {"Ni": 1.77}}, "list_of_orders": [{"order": "the ground state's order (spins opposed in none of the Ni–Ni pairs at 4.90 Å, all at 5.34 Å and all at 8.49 Å)", "energy_meV_per_magnetic_atom": -0.9}, {"order": "spins opposed in none of the Ni–Ni pairs at 4.90 Å, all at 5.34 Å and none at 8.49 Å", "energy_meV_per_magnetic_atom": -0.9}, {"order": "spins opposed in all of the Ni–Ni pairs at 4.90 Å, all at 5.34 Å and all at 8.49 Å", "energy_meV_per_magnetic_atom": -0.6}, {"order": "spins opposed in all of the Ni–Ni pairs at 4.90 Å, all at 5.34 Å and none at 8.49 Å", "energy_meV_per_magnetic_atom": -0.6}, {"order": "parallel spins", "energy_meV_per_magnetic_atom": 0}]}, "ground_state": {"method": "r²SCAN+U+rVV10", "program": "dft", "energy_above_hull_meV_per_atom": 0}, "notes_on_the_results": {"notes": ["By their coarse meshes of k-points, the list's energies can be several meV off.", "The lowest orders that were compared lie within 1 meV per magnetic atom of each other, so in this method the crystal would order only below about 10 K, if at all, unless other pairs of spins couple more strongly.", "Spins are parallel out to 4.90 Å, and opposed in all of the Ni–Ni pairs at 5.34 Å and in all at 5.36 Å. The spins form alternating (011) layers, 4.6 Å apart.", "This is the lowest state found from nine collinear starts. The list's distances and energies, per Ni, are from rougher runs with fewer k-points, on the structure relaxed from parallel spins. With the full k-points, and relaxed only where that promised a gain, this state lies 0.9 meV per Ni below parallel spins. Relaxing this order promised next to no gain, so its structure is the one to which the parallel start relaxed. The list leaves out further states, from −0.5 up."]}}